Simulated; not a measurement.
{"formula": "NdSb", "space_group": "P4/mmm", "property": "Mössbauer parameters", "of": {"nucleus": "121Sb"}, "method": {"name": "r²SCAN+rVV10", "program": "our DFT code", "known_error": "In our tests its isomer shifts missed 16 measured ones by 0.5 mm/s on average, and its quadrupole couplings missed 83 measured ones of various elements, three of them Sb's, by 10% in the median."}, "notes": ["The parameters are for atoms at rest. Velocities are for the γ ray of 37.13 keV. The coupling is eQVzz, for the ground level's tabulated quadrupole moment Q of −543 mb (Stone, IAEA, INDC(NDS)-0833, 2021).", "The isomer shift is against InSb, from the density at the nucleus by a straight line that is fitted to the measured shifts of 16 sites. In our tests that line put InSb itself at +0.47 mm/s, and not at zero. How well it ranks similar crystals hasn't been tested. Any hyperfine field from the 4f moments of Nd is left out.", "Spin–orbit coupling is left out, which can move the gradients at and beside Sb. In our tests it moved some heavy elements' by next to nothing, and Bi's in Bi₂Se₃ by over half.", "The remaining notes are on the crystal's structure and ground state.", "Nd is calculated as trivalent, with its 4f electrons held in the core, so their moment and levels are left out. Its PAW file is pslibrary's, regenerated with an added f projector that was set by agreement with VASP.", "The ground state's values with spin–orbit coupling are our DFT code's without it, plus the changes that VASP finds in r²SCAN, since our DFT code can't add it with our PAW files that hold 4f electrons in the core."], "values": {"sites": {"Sb": {"isomer_shift_mm_per_s": 0.19, "quadrupole_coupling_mm_per_s": -12.18, "Vzz_1e21_V_per_m2": 27.8, "asymmetry": 0, "Vzz_axis": "along c (towards a neighbouring Sb)"}}}, "structure": {"cell": {"a": 4.11, "c": 3.38}, "sites": [["Nd", "1a", 0, 0, 0], ["Sb", "1d", 0.5, 0.5, 0.5]], "relaxed_in": "r²SCAN+rVV10", "starting_structure": "a calculated one from the Materials Project"}, "ground_state": {"method": "r²SCAN+rVV10", "program": "our DFT code", "energy_above_hull_meV_per_atom": 327, "magnetic_order_without_4f_moments": "none"}, "notes_on_the_results": {"notes": ["By Löwdin's projections, Sb's valence shell holds 1.60 s and 3.70 p electrons, of which the p orbital along the axis of Vzz holds 1.08 electrons, and the two across it 1.31 each on average. These counts move charge from anions to cations, so they compare only between sites with like neighbours, and to about 0.03 electron. In our tests such counts followed large changes of a gradient, but not always those of about 10%. In a few test crystals an s electron was worth about −19 mm/s of shift, and a p electron +1.", "The remaining notes are on the crystal's structure and ground state.", "The crystal lies 327 meV per atom above another structure of this formula, a measured one (COD 1537614) in space group Fm-3m."]}, "run_times": {"this_property": ["Our DFT code, r²SCAN+rVV10 single point with electric field gradients (2 atoms, 16,606 k-points): 8 s on 16 vCPUs (AMD EPYC).", "Our DFT code, r²SCAN+rVV10 single point with electric field gradients (2 atoms, 6,664 k-points): 11 s on 4 vCPUs (AMD EPYC).", "Our DFT code, r²SCAN+rVV10 single point (2 atoms, 3,718 k-points): 10 s on 4 vCPUs (AMD EPYC).", "Together these used 3.5 vCPU-minutes."]}}